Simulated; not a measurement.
{"formula": "SrRh2(P2O7)2", "space_group": "P-1", "property": "electronic permittivity and Born charges", "method": {"name": "HSE06 perturbation theory, with the ions held, on the structure from r²SCAN", "program": "dft", "known_error": "In our tests of HSE06 on 19 crystals without moments, the electronic permittivity was typically 2% from the measured one, and at worst 35% too low."}, "notes": ["The indices and the reflectance, at normal incidence, hold well below the gap and above the vibrations, and the polarisability is by Clausius and Mossotti's relation. A single permittivity is a mean over directions, and the single index and the reflectance follow from the mean electronic permittivity. The principal indices are listed lowest first, and the birefringence is their spread.", "Tensors have x along a and y in the plane of a and b, and a Born tensor is that of the atom at its site's listed position, with a row for each direction of the field. An element's sites are numbered in the structure's order.", "The structure's stability wasn't tested in HSE06.", "The remaining notes are on the crystal's structure and ground state.", "In our tests on compounds of Rh, Ir, Pd, Pt or Au with oxygen or a halogen, the gap in r²SCAN was typically 30 to 50% narrower than HSE06's, which may itself be too wide."], "structure": {"cell": {"a": 4.785, "b": 7.136, "c": 7.758, "alpha": 91.18, "beta": 91.66, "gamma": 107.78}, "sites": [["Sr", "1a", 0, 0, 0], ["Rh", "1b", 0, 0, 0.5], ["Rh", "1e", 0.5, 0.5, 0], ["P", "2i", 0.0507, 0.6309, 0.7617], ["P", "2i", 0.3784, 0.7593, 0.3073], ["O", "2i", 0.0892, 0.3522, 0.0646], ["O", "2i", 0.1043, 0.8272, 0.677], ["O", "2i", 0.1759, 0.8901, 0.2968], ["O", "2i", 0.1789, 0.5404, 0.3488], ["O", "2i", 0.3377, 0.5852, 0.7839], ["O", "2i", 0.3969, 0.1974, 0.5471], ["O", "2i", 0.4986, 0.758, 0.124]], "relaxed_in": "r²SCAN", "starting_structure": "a guess, made by putting other elements into another crystal's structure, and relaxing or resizing it with learned potentials"}, "values": {"electronic_permittivity": 3.31, "refractive_index": 1.82, "principal_refractive_indices": [1.776, 1.818, 1.864], "birefringence": 0.087, "reflectance_below_the_gap": 0.085, "electronic_polarisability_Å3_per_formula_unit": 26.2, "electronic_permittivity_tensor": [[3.39, -0.13, 0], [-0.13, 3.26, 0.07], [0, 0.07, 3.29]], "born_charges_e": [{"site": "Sr", "mean": 2.61, "tensor": [[2.06, 0.17, 0.11], [-0.02, 3.11, -0.01], [-0.02, -0.09, 2.65]]}, {"site": "Rh1", "mean": 3.14, "tensor": [[3.21, -0.05, -0.02], [-0.04, 3.09, 0.21], [0.22, -0.01, 3.14]]}, {"site": "Rh2", "mean": 2.78, "tensor": [[3.25, -0.31, 0.27], [-0.08, 2.29, 0.07], [-0.19, 0.39, 2.79]]}, {"site": "P1", "mean": 4.19, "tensor": [[4.35, -0.35, -0.54], [0.07, 4.46, -0.25], [0.58, -0.8, 3.74]]}, {"site": "P2", "mean": 4.09, "tensor": [[4.48, -0.2, 0.41], [-0.17, 3.86, 1.05], [-0.42, 0.82, 3.93]]}, {"site": "O1", "mean": -1.76, "tensor": [[-2.04, -0.32, 0.96], [-0.35, -1.48, 0.18], [0.72, 0.15, -1.77]]}, {"site": "O2", "mean": -1.87, "tensor": [[-1.05, 0.56, -0.19], [0.35, -2.71, 0.99], [-0.3, 1.42, -1.85]]}, {"site": "O3", "mean": -1.82, "tensor": [[-2.33, 0.95, 0.28], [1.03, -1.53, -0.39], [0.66, -0.53, -1.59]]}, {"site": "O4", "mean": -1.89, "tensor": [[-1.45, -0.8, -0.12], [-0.85, -2.92, -0.42], [-0.25, -0.58, -1.29]]}, {"site": "O5", "mean": -1.73, "tensor": [[-2.62, 0.54, -0.67], [0.54, -1.06, 0.37], [-1.08, 0.42, -1.5]]}, {"site": "O6", "mean": -1.66, "tensor": [[-2.14, -0.56, -1.04], [-0.84, -1.23, -0.81], [-0.72, -0.41, -1.6]]}, {"site": "O7", "mean": -1.82, "tensor": [[-1.46, 0.26, 0.72], [0.3, -1.64, -0.87], [0.8, -0.64, -2.35]]}]}, "ground_state": {"method": "r²SCAN", "program": "dft", "energy_above_hull_meV_per_atom": 0, "magnetic_order": "none"}, "run_times": {"this_property": ["HSE06 single point (21 atoms, 24 k-points): 24 s on 16 vCPUs (Intel Xeon).", "HSE06 DFPT permittivity and Born charges with their ground state (21 atoms, 24 k-points, further k-points of its own for the field's response): 3.1 min on 16 vCPUs (Intel Xeon).", "Together these used 55 vCPU-minutes."]}}